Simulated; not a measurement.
{"formula": "KHAs2O6", "space_group": "P2_1/c", "property": "band gap", "method": {"name": "HSE06, without phonons or spin–orbit coupling, but for the values that name the coupling", "program": "dft", "known_error": "In our tests on crystals other than halides to which it gave 4 to 6 eV, HSE06 missed 14 measured band gaps by 0.4 eV on average, nearly always too narrow, and 28 edges of absorption by as much, either way."}, "notes": ["Coordinates of k are in the reciprocal axes of the conventional cell."], "values": {"band_gap_eV": 5.12, "gap_type": "indirect, but nearly direct", "valence_top_at": "zone-boundary point k = (0.5, 0, 0)", "conduction_bottom_at": "Γ", "least_direct_gap_eV": 5.14, "least_direct_gap_at": "Γ", "band_gap_with_spin_orbit_eV": 5.12}, "structure": {"cell": {"a": 6.073, "b": 9.722, "c": 9.138, "beta": 94.92}, "sites": [["K", "4e", 0.1068, 0.1922, 0.4734], ["H", "4e", 0.0525, 0.5448, 0.2868], ["As", "4e", 0.3422, 0.6119, 0.7558], ["As", "4e", 0.3876, 0.5986, 0.4163], ["O", "4e", 0.1133, 0.56, 0.8228], ["O", "4e", 0.12, 0.6291, 0.3321], ["O", "4e", 0.2985, 0.686, 0.5861], ["O", "4e", 0.335, 0.0698, 0.9948], ["O", "4e", 0.4663, 0.5179, 0.241], ["O", "4e", 0.4902, 0.7325, 0.8621]], "relaxed_in": "r²SCAN", "starting_structure": "a measured one from the Crystallography Open Database"}, "ground_state": {"method": "r²SCAN", "program": "dft", "energy_above_hull_meV_per_atom": 0, "band_gap_eV": 3.83, "magnetic_order": "none"}, "notes_on_the_results": {"notes": ["Spin–orbit coupling doesn't change the gap in r²SCAN on this structure, and so is taken not to change HSE06's."]}, "run_times": {"this_property": ["HSE06 single point with band energies (40 atoms, 12 k-points, bands at 6 k-points): 33 s on 16 vCPUs (AMD EPYC).", "r²SCAN+SOC single point with band energies (40 atoms, 20 k-points, with a search for the band edges over many further k-points): 37 s on 16 vCPUs (AMD EPYC).", "Together these used 19 vCPU-minutes.", "Of these, the runs added for a study of the band edges with spin–orbit coupling (methods run: r²SCAN+SOC) used 9.9 vCPU-minutes.", "A calculation may also rest on runs that weren't added for it."]}}